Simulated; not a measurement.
{"formula": "La3WO6Cl3", "space_group": "P6_3/m", "property": "dielectric response", "method": {"name": "r²SCAN perturbation theory, at 0 K", "program": "dft", "known_error": "In our tests against measurements, in r²SCAN, electronic permittivities under 5, in transition metals' compounds, were typically 10% off (4 crystals), and static ones under 20 were 4% off (85, mostly measured at room temperature)."}, "notes": ["The indices and the reflectance, at normal incidence, hold well below the gap and above the vibrations, and the polarisability is by Clausius and Mossotti's relation. A single permittivity is a mean over directions, and the single index and the reflectance follow from the mean electronic permittivity. The principal indices are listed lowest first, and the birefringence is their spread.", "Tensors have x along a and y in the plane of a and b, and a Born tensor is that of the atom at its site's listed position, with a row for each direction of the field.", "The listed frequencies are harmonic, at Γ and transverse, with each degenerate set given once. Stability away from Γ wasn't calculated.", "The values leave out spin–orbit coupling.", "The remaining notes are on the crystal's structure and ground state.", "In a wide-gap oxide of Ti, V, Nb, Ta, Mo or W, the gap in r²SCAN is typically 0 to 15% below the measured edge of absorption, by our tests."], "structure": {"cell": {"a": 9.446, "c": 5.447}, "sites": [["La", "6h", 0.4054, 0.0899, 0.25], ["W", "2c", "1/3", "2/3", 0.25], ["O", "12i", 0.1635, 0.5273, 0.0229], ["Cl", "6h", 0.0476, 0.8062, 0.25]], "relaxed_in": "r²SCAN", "starting_structure": "a measured one from the Crystallography Open Database"}, "values": {"static_permittivity": 17.1, "electronic_permittivity": 4.49, "ionic_permittivity": 12.6, "refractive_index": 2.12, "principal_refractive_indices": [2.087, 2.087, 2.181], "birefringence": 0.093, "reflectance_below_the_gap": 0.129, "electronic_polarisability_Å3_per_formula_unit": 27.0, "static_permittivity_tensor": [[16.0, 0, 0], [0, 16.0, 0], [0, 0, 19.3]], "electronic_permittivity_tensor": [[4.36, 0, 0], [0, 4.36, 0], [0, 0, 4.76]], "born_charges_e": [{"site": "La", "mean": 4.35, "tensor": [[3.78, 0.07, 0], [0.27, 4.77, 0], [0, 0, 4.49]]}, {"site": "W", "mean": 6.24, "tensor": [[5.25, 0.19, 0], [-0.19, 5.25, 0], [0, 0, 8.23]]}, {"site": "O", "mean": -2.5, "tensor": [[-2.37, -0.52, -0.55], [-0.58, -2.27, -0.35], [-0.79, -0.37, -2.85]]}, {"site": "Cl", "mean": -1.42, "tensor": [[-1.52, -0.5, 0], [-0.45, -1.23, 0], [0, 0, -1.52]]}], "infrared_active_frequencies_cm-1": [116, 133, 144, 155, 160, 208, 252, 322, 384, 517, 579, 600], "permittivity_that_each_adds": [2.43, 0.03, 1.1, 2.56, 1.91, 0.71, 0.06, 2.0, 1.11, 0.13, 0.19, 0.35], "other_optical_frequencies_cm-1": [81, 88, 89, 95, 97, 110, 110, 135, 144, 146, 149, 167, 167, 168, 187, 195, 198, 199, 200, 215, 215, 224, 275, 293, 293, 325, 341, 354, 441, 476, 510, 548, 552, 586, 605, 646, 774, 776], "highest_polar_longitudinal_frequency_cm-1": 657}, "measured": ["Measured: highest zone-centre phonon 777 cm⁻¹ (Raman)."], "ground_state": {"method": "r²SCAN", "program": "dft", "energy_above_hull_meV_per_atom": 0, "magnetic_order": "none"}, "notes_on_the_results": {"notes": ["Of the 12.6 that the ions add to the mean permittivity, 2.56 comes from the vibration at 155 cm⁻¹ (kinetic energy 40% La, 37% Cl and 14% O), 2.43 from that at 116 cm⁻¹ (73% La and 22% Cl) and 2.00 from that at 322 cm⁻¹ (76% O and 23% W). The polar vibrations' mean frequency, weighted by what each adds and taken over inverse squares, is 165 cm⁻¹.", "The lowest optical vibration's kinetic energy is 51% La and 43% W, and the highest one's 100% O.", "The structure's symmetry forbids piezoelectricity."]}, "run_times": {"this_property": ["r²SCAN DFPT Γ-point phonons, permittivity and Born charges with their ground state (26 atoms, 45 k-points, further k-points of its own for the field's response): 68 s on 16 vCPUs (AMD EPYC)."]}}